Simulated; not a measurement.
{"formula": "TiMnNiGa", "space_group": "F-43m", "property": "magnetic ground state among collinear orders", "method": {"name": "r²SCAN", "program": "dft", "known_error": "On metals of V to Ni other than oxides and halides in our tests, it told rightly whether a magnet has a net moment or is an antiferromagnet in 82 of 96, made strong magnets' net moments 14% too large on average, and gave moments to 13 of 22 that have no magnetic order. Its competing phases and elements may have used any of our builds. Put on one zero, their energies agreed within 0.13 meV per atom in nine of ten, but about one magnetic run in fifty ended in another state."}, "notes": ["The moments are spins alone, and a site's is that within a sphere whose radius is about 0.4 of its atom's shortest bond.", "Plain r²SCAN's moments in the antiferromagnetic metals that we tested were about right where the measured ones are large, but 1 to 2 μB too high where those are about 2 μB or less. Plain r²SCAN also gives moments, small or large, to many metals that have no magnetic order."], "caution": "Some of these results are doubtful; see the notes after them.", "values": {"magnetic_order": "antiferromagnetic", "kind_of_order_is_decided_in_this_method": true, "net_moment_μB_per_formula_unit": 0.0, "list_of_orders_from_another_structure_or_filling": [{"order": "the ground state's order (spins opposed in 2/3 of the Mn–Mn pairs at 4.23 Å and none at 5.98 Å)", "energy_meV_per_magnetic_atom": -66}, {"order": "spins opposed in 2/3 of the Mn–Mn pairs at 4.23 Å and 1/3 at 5.98 Å", "energy_meV_per_magnetic_atom": -31}, {"order": "parallel spins on Mn with Ti opposed", "energy_meV_per_magnetic_atom": 0}, {"order": "spins opposed in half of the Mn–Mn pairs at 4.23 Å and all at 5.98 Å", "energy_meV_per_magnetic_atom": 13.7}]}, "structure": {"cell": {"a": 5.968}, "sites": [["Ti", "4a", 0, 0, 0], ["Mn", "4c", 0.25, 0.25, 0.25], ["Ni", "4d", 0.75, 0.75, 0.75], ["Ga", "4b", 0.5, 0.5, 0.5]], "relaxed_in": "r²SCAN", "starting_structure": "a calculated one from the Open Quantum Materials Database"}, "ground_state": {"method": "r²SCAN", "program": "dft", "energy_above_hull_meV_per_atom": 131}, "notes_on_the_results": {"notes": ["By their coarse meshes of k-points, the list's energies can be several meV off.", "The runs in the list of orders had another structure, spin state or filling of the orbitals than the ground state, so their energies don't measure the coupling of its spins.", "Spins are opposed in 2/3 of the Mn–Mn pairs at 4.22 Å and in none at 5.97 Å. The spins form alternating (100) layers, 3.0 Å apart.", "This is the lowest state found from five collinear starts. The list's distances and energies, per Mn, are from rougher runs with fewer k-points, on the structure to which parallel spins first relaxed. With the two compared states relaxed and with the full k-points, this state lies 36 meV per Mn below parallel spins.", "Parallel spins gain 33 meV per Mn by a distortion that changes the crystal's symmetry, to which an opposed order led, and the comparison allows for that.", "In its magnetic order, a distortion strains the crystal by up to 1.7%, which is averaged out in the structure that is given."]}}